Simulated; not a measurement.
{"formula": "Li2FeF5", "space_group": "C2/c", "property": "vacancy", "of": {"defect": "Fe vacancy", "charge": 0}, "method": {"name": "r²SCAN+U (U = 2.5 eV on Fe) supercell, relaxed in a fixed cell", "program": "dft", "known_error": ""}, "notes": ["Only the neutral defect was calculated, though in a crystal with a gap a charged one may cost less.", "The remaining notes are on the crystal's structure and ground state.", "In our tests on five chlorides and bromides, the gap in r²SCAN with a U was up to 1.5 eV too narrow. We have tested no fluoride, whose gap may be several eV too narrow.", "r²SCAN+U can choose the wrong magnetic order, or give one to a crystal that really has none."], "values": {"formation_energy_with_its_atom_put_in_its_element_eV": null, "element_as": null, "change_of_net_moment_muB": null}, "structure": {"cell": {"a": 9.975, "b": 5.054, "c": 7.14, "beta": 111.65}, "sites": [["Li", "8f", 0.1362, 0.4818, 0.2304], ["Fe", "4a", 0, 0, 0], ["F", "4e", 0, 0.819, 0.25], ["F", "8f", 0.0821, 0.3247, 0.4508], ["F", "8f", 0.185, 0.1471, 0.1481]], "relaxed_in": "r²SCAN+U (U = 2.5 eV on Fe)", "starting_structure": "a calculated one from the Materials Project"}, "ground_state": {"method": "r²SCAN+U", "program": "dft", "energy_above_hull_meV_per_atom": 8, "magnetic_order": "antiferromagnetic"}, "notes_on_the_results": {"notes": ["Its energy isn't settled. Of the 75 atoms over 5.1 Å away, it moves 1 by more than the 0.5 Å that is allowed. The largest such move is Li's 1.69 Å, so the supercell may be too small for it, or the crystal unstable. In a supercell of 128 atoms that repeats every 10.1 Å, the calculation gave 12.13 eV for the vacancy, against Fe's fitted energy. The cell's net moment changed by 3.99 μB. A lone vacancy's energy in this crystal may be very different, so nothing here counts as a value. A learned potential (PET-OMat) gave DFT its first guess. Four further starting structures for DFT had a new bond between two of the vacancy's anions, or one anion moved into the empty site. Those gave no clearly lower form."]}, "run_times": {"this_property": ["The learned potential PET-OMat, relaxations of a supercell with a vacancy (127 atoms, 1 defect position): 2.6 min on 16 vCPUs (AMD EPYC).", "r²SCAN+U relaxation in a fixed cell, 21 runs (6 k-points, spin-polarised): from 2.6 min (127 atoms, 12 steps) to 23 min (127 atoms, 20 steps) on 16 vCPUs, summing to 3.8 h.", "r²SCAN+U single point, 5 runs (spin-polarised): from 7 s (32 atoms, 24 k-points) to 3.1 min (127 atoms, 15 k-points) on 16 vCPUs, summing to 6.6 min.", "Together these used 62 vCPU-hours.", "Its runs, timed or not, include those on the perfect crystal, but not any shared ones behind its element's energy."]}}